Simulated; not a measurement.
{"step": "AlH2(MeCp)* → AlH(MeCp)* + H*", "abbreviations": {"MeCp": "methylcyclopentadienyl, C6H7"}, "face": "D0₂₃-ZrAl₃(110)", "about": "Part of a network of reactions for the thermal atomic layer deposition of ZrAl3 on itself. The slab was cut from the crystal at rev-vdW-DF2's lattice (a = 4.007, c = 17.296 Å), and is 8.6 Å thick, with its lowest 57% of atoms held and Al outermost. In rev-vdW-DF2 it had the lowest surface energy of 26 endings of 5 low-index faces that aren't polar, each in its smallest cell, at chemical potentials midway between those of the film's equilibria with its two neighbouring solids. In rev-vdW-DF2's tests of this slab with Cl, CO and an adatom, a finer k-mesh than the energies' moved an energy of adsorption by up to 0.03 eV (1.9%), a wider cell (where the site was the same) by 0.01 eV (0.7%), and more held layers by 0.05 eV (3.6%), where the percentages are of those energies' mean size. The film is taken to be this form of the crystal, though it may grow in another, or be amorphous.", "method": "Plane-wave PAW DFT in our DFT code. rev-vdW-DF2 made the structures and vibrations, from starts that learned potentials proposed, and r²SCAN+rVV10, optB88-vdW and RPBE are single points on those structures. optB88-vdW is close kin to rev-vdW-DF2, so their agreement shows little, and RPBE has no dispersion, so it binds large fragments too weakly. A star marks what is adsorbed. Each fragment is alone in its cell on a clean face, where a film that grows is crowded and rough. Energies are electronic, with no zero-point energy unless they say so. The slab is Al66Zr18, with its lowest 48 atoms held, in a cell of 1.47 nm² by 27.5 Å, with a dipole correction. Its k-mesh is 2×2 shifted for structures and 3×3 shifted for energies, which are extrapolated from a Gaussian smearing of 0.2 eV. Each energy had a search for lower electronic states. rev-vdW-DF2's also tested for a magnet, and the other methods have spin only where it found one. Wavenumbers are with the slab held still, so by the reduced mass the stretch of a bond to one of its atoms is too low, by up to about half where that atom is much the lighter. Reactants and products are each at their lowest found, and apart, from runs that aren't among those timed here. Free molecules and solids were relaxed in rev-vdW-DF2 too, in cells and meshes of their own, and each method has one cutoff for them and the slab. Atoms count as bonded within 1.22 times the sum of their covalent radii plus 0.1 Å, and hollows of different stacking aren't told apart.", "search": "The learned potential PET-MAD began 18 scans and 40 guesses with the bonds half made, and refined the lowest, which it also tried at 24 other places. Another learned potential climbed from 32 copies of the lowest tops. DFT tried 4 of the lowest paths, and a lower one may exist. Moves between sites and conformers are taken to be faster than the step. One calculator jumped between all these structures, which is the likely cause of any warning on its trajectory's energy.", "known_errors": ["Against 15 barriers of small molecules on Ru, Rh, Ir and NiAl, derived from measurements (three are those of functionals that match molecular beams, one of them RPBE), the mean absolute error was 0.41 eV (46% of the mean size) in rev-vdW-DF2, 0.50 (55%) in r²SCAN+rVV10, 0.35 (39%) in optB88-vdW and 0.16 (18%) in RPBE. On average rev-vdW-DF2 put the 7 from the gas 0.56 eV (77%) too low, the 5 splittings on the surface 0.29 eV (31%) too low and the 3 recombinations 0.28 eV (22%) too high. In rev-vdW-DF2, 29 differences between them of over 0.2 eV (0.87 on average) were 58% off, and 86% had the right sign. So rev-vdW-DF2 missed our pass mark (0.2 eV and 25%, with differences under 50% off and 85% right in sign). RPBE met it. Trends between faces are barely tested. No measured case had a halogen, a precursor or a large ligand, or was on Mo or a silicide.", "In all 26 whole reactions that were checked against tabulated enthalpies (of metal halides, carbonyls and RuO₄), all four methods put the way from the gaseous precursor to the film too far uphill, by a mean 1.6 to 1.9 eV a molecule (47% to 57% of the mean size). Their spread doesn't show this error, and how it's shared among the steps is unknown.", "A random 162 steps were searched again on PET-MAD alone, about three times as hard and from another seed. In rev-vdW-DF2 its top was over 0.1 eV lower (about 14% of a typical barrier) in 24, and that much higher in 11. Only 10 of the lower ones were converged saddles that lead to the products, and those were at most 0.5 eV lower.", "As a test of the program alone, VASP made r²SCAN+rVV10 single points on the same structures for 1099 steps of smaller fragments without spin. Its barriers differed from our DFT code's by a mean 0.004 eV (0.6% of their mean size), and by at most 0.03."], "outcome": "The top is a saddle that was converged on DFT's forces, with a negative curvature along its mode. DFT relaxations from its two sides gave the structures before and after it. Those could stop at 0.05 eV/Å, so either may be a shelf and no true minimum.", "top_above_the_reactants_eV": {"rev-vdW-DF2": 0.41, "r²SCAN+rVV10": 0.47, "optB88-vdW": 0.43, "RPBE": 0.36, "range": "0.11 eV, 26% of their mean size (0.06 eV without RPBE)"}, "top_above_the_free_molecule_eV": {"rev-vdW-DF2": -2.19, "r²SCAN+rVV10": -2.28, "optB88-vdW": -2.13, "RPBE": -1.18, "range": "1.10 eV, 57% of their mean size (0.15 eV without RPBE)", "signs": "agree"}, "reaction_energy_eV": {"rev-vdW-DF2": 0.22, "r²SCAN+rVV10": 0.25, "optB88-vdW": 0.25, "RPBE": 0.18, "range": "0.07 eV, 31% of their mean size (0.03 eV without RPBE)", "signs": "agree"}, "rates": {"about": "By transition-state theory, at kT/h over the highest in free energy of the top and the two sides, with no tunnelling, diffusion or count of equivalent paths. Where two fragments meet, a constant is per site, and is to be multiplied by both coverages. The adsorbate's atoms vibrate harmonically on a rigid slab, with imaginary modes and those under 50 cm⁻¹ raised to that, which understates the entropy of what is loosely bound.", "°C": [200, 300, 400], "forward": {"rev-vdW-DF2_zero_point_change_to_the_top_eV": -0.07, "rev-vdW-DF2_prefactor_over_the_top_at_300_°C_per_s": "2.3e+13", "log10_rate_constant_per_s": {"rev-vdW-DF2": [9.6, 10.4, 10.9], "r²SCAN+rVV10": [9.0, 9.8, 10.4], "optB88-vdW": [9.4, 10.2, 10.7], "RPBE": [10.1, 10.8, 11.2], "range": [1.1, 1.0, 0.8], "range_without_RPBE": [0.6, 0.6, 0.5]}}, "backward": {"rev-vdW-DF2_zero_point_change_to_the_top_eV": -0.03, "rev-vdW-DF2_prefactor_over_the_top_at_300_°C_per_s": "9.4e+12", "log10_rate_constant_per_s": {"rev-vdW-DF2": [11.2, 11.6, 11.8], "r²SCAN+rVV10": [10.9, 11.3, 11.6], "optB88-vdW": [11.4, 11.7, 11.9], "RPBE": [11.2, 11.6, 11.8], "range": [0.5, 0.4, 0.3], "range_without_RPBE": [0.5, 0.4, 0.3]}}, "from_the_gas": {"about": "Of an ideal gas that is trapped at every collision, and then either leaves or takes this step, on 15 sites a nm².", "collisions_per_site_and_s_at_10_Pa": [7800.0, 7100.0, 6500.0], "log10_chance_per_collision": {"rev-vdW-DF2": [0.0, 0.0, 0.0], "r²SCAN+rVV10": [0.0, 0.0, 0.0], "optB88-vdW": [0.0, 0.0, 0.0], "RPBE": [0.0, 0.0, 0.0], "range": [0.0, 0.0, 0.0], "range_without_RPBE": [0.0, 0.0, 0.0]}}}, "in_rev-vdW-DF2": {"apart": {"AlH2(MeCp)*": "Al to 2 Al and 1 Zr; H to 1 Al (×2)", "AlH(MeCp)*": "Al to 3 Al and 1 Zr; H to 1 Al", "H*": "H to 2 Al"}, "along_the_path": {"before": {"eV_against_the_top_on_the_structures_mesh": -0.4, "parting_Al1–H16_Å": 1.8, "bonded": "Al to 2 Al and 1 Zr; H to 1 Al (×2)"}, "top": {"eV_against_the_top_on_the_structures_mesh": 0.0, "parting_Al1–H16_Å": 3.2, "bonded": "Al to 3 Al and 1 Zr; H to 1 Al (×2)"}, "after": {"eV_against_the_top_on_the_structures_mesh": -0.15, "parting_Al1–H16_Å": 3.73, "bonded": "Al to 3 Al and 1 Zr; H to 1 Al; H to 2 Al"}}, "at_the_top": {"bonds_to_the_slab_Å": {"Al1–Al(s)": [2.65, 2.87, 2.96], "Al1–Zr(s)": [2.68], "H15–Al(s)": [1.77], "H16–Al(s)": [1.66]}, "own_bonds_Å": {"Al1–C6": 2.55, "C2–C6": 1.5, "C6–C7": 1.4, "C7–C9": 1.43, "C9–C11": 1.4, "Al1–C13": 2.08, "C6–C13": 1.46, "C11–C13": 1.45, "Al1–H15": 1.83}, "bader_charge_e": -1.42, "bader_charges_e": {"Al1": 0.85, "C2": 0.03, "C6": -0.1, "C7": -0.13, "C9": -0.14, "C11": -0.1, "C13": -0.5}, "work_function_eV": {"clean": 4.21, "with_it": 3.85}, "d_band_centre_of_the_bonded_atoms_when_clean_eV": 1.24, "largest_move_of_a_slab_atom_Å": 0.17, "wavenumbers_cm-1": "369i 43 48 69 104 112 132 157 199 223 277 322 433 452 542 587 614 626 747 755 805 826 873 904 957 982 1000 1008 1025 1069 1185 1219 1255 1311 1365 1369 1400 1425 1437 1478 1539 2929 2980 3002 3071 3101 3112 3127", "structure_Å": "Al1 0.00 0.00 1.17; C2 -0.68 -2.49 3.30; H3 -1.58 -1.91 3.06; H4 -0.68 -2.68 4.38; H5 -0.76 -3.47 2.79; C6 0.58 -1.78 2.89; C7 1.76 -2.37 2.43; H8 1.91 -3.43 2.26; C9 2.78 -1.36 2.34; H10 3.82 -1.55 2.08; C11 2.23 -0.14 2.72; H12 2.74 0.82 2.78; C13 0.83 -0.35 3.04; H14 0.25 0.30 3.69; H15 -1.72 0.24 1.72; H16 0.39 3.16 1.50; Zr(s) 0.25 0.16 -1.50; Al(s) -0.31 2.64 0.08; Al(s) -2.34 0.65 0.12; Al(s) 0.83 -2.46 -0.26"}}, "notes": ["No barrier was sought between the gas and its adsorbed state."], "run_times": ["a search for a fragment's poses with the learned potential PET-MAD (100 atoms): 1,203 s on 16 vCPUs (Intel Xeon).", "a search for a step's saddles with the learned potential PET-MAD (100 atoms): 1,104 s on 16 vCPUs (AMD EPYC).", "rev-vdW-DF2 search for a saddle and its ends in our DFT code, with the learned potential PET-MAD choosing the steps, 2 runs (100 atoms): 858 to 1,637 s each on 16 vCPUs (Intel Xeon).", "rev-vdW-DF2 relaxation of a slab in our DFT code (84 atoms): 34 s on 16 vCPUs (Intel Xeon).", "rev-vdW-DF2 single point on a slab in our DFT code, with a search for lower electronic states, 3 runs (84 to 100 atoms): 20 to 570 s each on 16 vCPUs (AMD EPYC, Intel Xeon).", "r²SCAN+rVV10 single point on a slab in our DFT code, with a search for lower electronic states, 2 runs (84 to 100 atoms): 112 to 240 s each on 16 vCPUs (AMD EPYC, Intel Xeon).", "optB88-vdW single point on a slab in our DFT code, with a search for lower electronic states, 2 runs (84 to 100 atoms): 71 to 72 s each on 16 vCPUs (AMD EPYC, Intel Xeon).", "RPBE single point on a slab in our DFT code, with a search for lower electronic states, 2 runs (84 to 100 atoms): 30 to 49 s each on 16 vCPUs (AMD EPYC).", "searches for saddles and their ends with a learned potential, and not DFT (100 atoms): 21 s on one shared H100.", "rev-vdW-DF2 force constants of an adsorbate by finite differences in our DFT code, 3 runs (100 atoms): 402 to 555 s each on 16 vCPUs (AMD EPYC, Intel Xeon)."]}